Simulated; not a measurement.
{"formula": "TaVPt2", "space_group": "Cmmm", "property": "Bader charges", "method": {"name": "r²SCAN, with Bader's analysis of the density", "program": "our DFT code", "known_error": "In our tests on over 100 crystals, our DFT code's and VASP's mean charges of an element differed by 0.01 e in the median, and by about 0.3 e at most, in perchlorates, where our DFT code's match a calculation with all the electrons."}, "notes": ["A Bader charge is not an oxidation state: in a salt it's usually smaller, and in an alloy it also counts how the atoms share the space.", "Our own script averages the atoms' charges, and gives any maximum of the density on a bond between two like atoms of a non-metal or metalloid to those atoms.", "Electrons between the atoms, as in an electride, count as an atom's unless the density has a maximum there.", "The values leave out spin–orbit coupling."], "caution": "The crystal's structure or ground state is in some doubt; see the notes after the results.", "values": {"mean_charges_e": {"Ta": 1.23, "V": 1.09, "Pt": -1.16}, "mean_basin_volumes_Å3": {"Ta": 13.2, "V": 10.3, "Pt": 19.0}}, "structure": {"cell": {"a": 5.56, "b": 8.01, "c": 2.757}, "sites": [["Ta", "2a", 0, 0, 0], ["V", "2b", 0.5, 0, 0], ["Pt", "4f", 0.25, 0.25, 0.5]], "relaxed_in": "r²SCAN", "starting_structure": "a calculated one from the Alexandria database"}, "ground_state": {"method": "r²SCAN", "program": "our DFT code", "energy_above_hull_meV_per_atom": 28, "magnetic_order": "antiferromagnetic"}, "notes_on_the_results": {"notes": ["The remaining notes are on the crystal's structure and ground state.", "Only some starts reach its moments, and DFT often gives such a metal moments that the real one lacks, so this one's may not be real."]}, "run_times": {"this_property": ["Our DFT code, r²SCAN single point with Bader charges (8 atoms, 750 k-points, spin-polarised): 59 s on 16 vCPUs (Intel Xeon)."]}}